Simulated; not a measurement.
{"formula": "Ti2V2Co", "space_group": "I4/mmm", "property": "relaxed structure and formation energy", "method": {"name": "r²SCAN", "program": "dft", "known_error": "On magnetic metals in our tests, it missed measured formation enthalpies by 0.08 eV per atom and volumes by 2% on average. Its competing phases and elements may have used one too. Put on one zero, their energies agreed within 0.13 meV per atom in nine of ten, but about one magnetic run in fifty ended in another state."}, "notes": ["A learned potential took the relaxation's first steps, and DFT finished it. No distortion of lower symmetry was looked for, except any that an order of spins or orbitals brings, so the crystal may be unstable against one.", "The hull is built from a list of measured and predicted phases of these elements, in the same method. Most of those were relaxed by a learned potential and then loosely by DFT, which in a few left the potential's cell as it was.", "In our tests the cohesive energies of 22 transition metals missed by 0.4 eV per atom on average, and a compound carries its elements' errors in proportion.", "The states at the Fermi level are averaged over about 0.1 eV.", "The formation energy is relative to ω-Ti (lower in r²SCAN than its usual form), bcc V and ferromagnetic fcc Co (lower in r²SCAN than its usual form).", "Our list of phases has no other structure of this formula, so none was compared.", "r²SCAN puts the magnetic metals Cr, Fe and Co too low in energy beside many of their compounds, so one that has been made can seem unstable, most of all where that element is among its competing phases. In our tests, the formation energies of CoSb, Co₂P, Zr₂Co, HfCo₂, FeGe, FeSi and Cr₃Si lay about 0.1 to 0.2 eV per atom above measured ones, but those of Pt's alloys with Cr or Fe (CrPt₃, FePt, FePt₃ and Fe₃Pt) lay about as far below.", "r²SCAN can give a metal moments that are too large, or that the real one lacks, and can choose the wrong order."], "caution": "Some of these results are doubtful; see the notes after them.", "values": {"formation_energy_eV_per_atom": -0.155, "energy_above_hull_meV_per_atom": 18, "cohesive_energy_eV_per_atom": 4.84, "band_gap_eV": 0.0, "states_at_fermi_level_per_eV_per_atom": 1.08, "unenhanced_sommerfeld_coefficient_mJ_per_K2_per_mol_of_atoms": 2.54, "density_g_per_cm3": 6.12, "volume_Å3_per_atom": 13.91, "magnetic_order": "antiferromagnetic", "kind_of_order_is_decided_in_this_method": false, "net_moment_μB_per_formula_unit": 0.0, "dimensions_of_bonding": 3, "is_polar": false, "nearest_neighbours_Å": {"V–V": 2.51, "Ti–Co": 2.6}, "neighbours": {"Ti": "4 Co at 2.60 Å, 5 V (4 at 2.71 and 1 at 2.96 Å) and 5 Ti (1 at 2.96 and 4 at 3.03 Å)", "V": "8 V (4 at 2.51 and 4 at 3.03 Å) and 5 Ti (4 at 2.71 and 1 at 2.96 Å)", "Co": "8 Ti at 2.60 Å and 4 Co at 3.03 Å"}, "shortest_distances_of_other_pairs_Å": {"V–Co": 3.14}, "lowest_mixture_of_other_formulas": [{"formula": "TiV2", "space_group": "I4/mmm", "share_of_atoms": 0.6, "formation_energy_eV_per_atom": -0.016, "structure_is_from": "Alexandria"}, {"formula": "TiCo", "space_group": "Pm-3m", "share_of_atoms": 0.4, "formation_energy_eV_per_atom": -0.408, "structure_is_from": "the Materials Project"}], "energy_above_that_mixture_meV_per_atom": 18}, "structure": {"cell": {"a": 3.028, "c": 15.175}, "sites": [["Ti", "4e", 0, 0, 0.4024], ["V", "4e", 0, 0, 0.2071], ["Co", "2a", 0, 0, 0]], "relaxed_in": "r²SCAN", "before_relaxation": {"source": "a calculated one from the Alexandria database", "space_group": "I4/mmm", "cell": {"a": 3.024, "c": 15.218}, "sites": [["Ti", "4e", 0, 0, 0.4028], ["V", "4e", 0, 0, 0.2057], ["Co", "2a", 0, 0, 0]]}}, "notes_on_the_results": {"notes": ["The relaxed crystal is itself among the listed phases, one from Alexandria.", "The magnetic order is undecided, since the lowest states are too close to rank with confidence."]}, "run_times": {"relaxation_and_ground_state": ["The learned potential PET-OMat, first guess at the structure, which DFT may not use (5 atoms): 9 s on 4 vCPUs (AMD EPYC).", "r²SCAN single point, 9 runs: from 7 s (5 atoms, 675 k-points, light settings) to 23 s (5 atoms, 1,600 k-points, spin-polarised) on 4 vCPUs, summing to 2.0 min.", "r²SCAN single point, 6 runs (spin-polarised): from 13 s (10 atoms, 800 k-points) to 58 s (20 atoms, 400 k-points, light settings) on 16 vCPUs (AMD EPYC), summing to 2.3 min.", "r²SCAN relaxation (5 atoms, 576 k-points, spin-polarised, 6 steps): 19 s on 4 vCPUs (AMD EPYC).", "r²SCAN single point with band energies (10 atoms, 800 k-points, bands at 162 k-points, spin-polarised): 20 s on 16 vCPUs (AMD EPYC).", "Together these used 52 vCPU-minutes."]}}